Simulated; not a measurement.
{"formula": "KMgAsI6", "space_group": "P312", "property": "effective masses", "method": {"name": "r²SCAN+rVV10 without spin–orbit coupling or phonons, as the bare bands' conductivity masses, averaged over each edge's carriers at 300 K", "program": "The DFT code and BoltzTraP2 26.3.1", "known_error": "We have no test on bands as narrow as its holes', whose masses depend strongly on the functional, and whose real carriers often hop as small polarons, while in our tests the electrons' masses of 12 semiconductors were 8% off HSE06's."}, "notes": ["A carrier's mass is the harmonic mean over directions.", "The distance to the next band is the least at one k-point, among the states within 0.1 eV of the edge.", "Spin–orbit coupling on its heavy atoms can change the masses markedly.", "Coordinates of k are in the reciprocal axes of the conventional cell.", "The remaining notes are on the crystal's structure and ground state.", "The gap of a halide in r²SCAN+rVV10 is typically 25 to 35% too narrow, by our tests.", "With spin–orbit coupling a gap in r²SCAN+rVV10 is usually too narrow, so it needn't be nearer the real one than the gap without."], "values": {"electron_mass_mₑ": 1.2, "electron_masses_by_direction_mₑ": {"in the ab plane": 1.5, "along c": 0.84}, "electron_density_of_states_mass_mₑ": 2.9, "effective_density_of_conduction_states_at_300_K_per_cm3": 1.3e+20, "conduction_bottom_at": "near k = (0.31, 0.31, 0.21)", "distance_to_the_next_conduction_band_eV": 0.14, "hole_mass_mₑ": 5.1, "hole_masses_by_direction_mₑ": {"in the ab plane": 4.5, "along c": 7.2}, "hole_density_of_states_mass_mₑ": 10, "effective_density_of_valence_states_at_300_K_per_cm3": 8.1e+20, "valence_top_at": "near k = (0.18, 0.18, 0.36)", "distance_to_the_next_valence_band_eV": 0.01}, "structure": {"cell": {"a": 7.435, "c": 7.468}, "sites": [["K", "1a", 0, 0, 0], ["Mg", "1d", "1/3", "2/3", 0.5], ["As", "1f", "2/3", "1/3", 0.5], ["I", "6l", 0.3698, 0.003, 0.7236]], "relaxed_in": "r²SCAN+rVV10", "starting_structure": "a calculated one from the Alexandria database"}, "ground_state": {"method": "r²SCAN+rVV10", "program": "dft", "energy_above_hull_meV_per_atom": 41, "magnetic_order": "none"}, "run_times": {"this_property": ["r²SCAN+rVV10 single point with band energies, 3 runs (9 atoms, 3×3×3 k-mesh): from 15 s (bands at 2 k-points) to 27 s (bands at 24 k-points) on 4 vCPUs (Intel Xeon), summing to 65 s.", "r²SCAN+rVV10 single point with band energies, 4 runs (9 atoms, 3×3×3 k-mesh): from 32 s (bands at 142 k-points) to 38 s (bands at 320 k-points) on 16 vCPUs (Intel Xeon), summing to 2.3 min.", "BoltzTraP2, band interpolation and Boltzmann transport (9 atoms, 8 bands, 397 irreducible k-points): 9 s on 4 vCPUs (AMD EPYC).", "Together these used 41 vCPU-minutes."]}}